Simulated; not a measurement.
{"formula": "TaFeNiRu", "space_group": "Pmmm", "property": "orbital make-up of the electronic states", "method": {"name": "r²SCAN, with Löwdin's projections of the states", "program": "our DFT code", "known_error": "In our tests on 61 crystals, our DFT code and VASP agreed within 0.05 eV on a centre and 1 point on a share nine times in ten, but another choice of orbitals often changes a share by 10 to 60% of itself, and typically moves a centre by 0.1 eV, or by 0.3 for an early metal's d and 0.7 for a metal's p."}, "notes": ["Our DFT code projects the states on free atoms' orbitals, made orthogonal by Löwdin's method, and our own script averages over energy, so counts and shares are approximate.", "A shell's centre is the mean energy of the middle 80% of its filled states, over all its element's atoms, and its marks are the means around their 10% and 90% points. Its count includes its share of the bonds, so a formally empty shell has one too.", "Energies are from the Fermi level, and states are counted down to −12 eV, or −17 for Ta 5d. A shell may have gaps between its marks, so its centre is a mean and needn't be a level. Weight in a distant band can pull a mark far out, and the centre too.", "Densities of states are of both spins, and are converged to about 5%, except beside narrow peaks and in dips. Those at the Fermi level are averaged over about 0.1 eV, so beside a steep edge they take in its tail.", "The rest of the states lies in shells that aren't named, such as most elements' outer s, or in no orbital, as between the atoms. Most metals' empty p shells aren't projected on, so their neighbours' counts and shares take in part of that weight.", "These states are calculated without spin–orbit coupling, which would split Ta 5d.", "The remaining notes are on the crystal's structure and ground state.", "r²SCAN puts the magnetic metals Cr, Fe and Co too low in energy beside many of their compounds, so one that has been made can seem unstable, most of all where that element is among its competing phases.", "r²SCAN can give a metal moments that are too large, or that the real one lacks, and can choose the wrong order."], "structure": {"cell": {"a": 3.619, "b": 3.78, "c": 3.893}, "sites": [["Ta", "1a", 0, 0, 0], ["Fe", "1g", 0, 0.5, 0.5], ["Ni", "1d", 0.5, 0, 0.5], ["Ru", "1f", 0.5, 0.5, 0]], "relaxed_in": "r²SCAN", "starting_structure": "a calculated one from the Alexandria database"}, "values": {"filled_shells": {"Ta 5d": {"electrons_per_atom": 4.0, "centre_eV": -3.19, "lower_mark_eV": -5.3, "upper_mark_eV": -0.9}, "Fe 3d": {"electrons_per_atom": 6.6, "centre_eV": -2.74, "lower_mark_eV": -4.6, "upper_mark_eV": -0.6}, "Ni 3d": {"electrons_per_atom": 8.8, "centre_eV": -2.11, "lower_mark_eV": -3.9, "upper_mark_eV": -0.8}, "Ru 4d": {"electrons_per_atom": 7.4, "centre_eV": -2.86, "lower_mark_eV": -5.0, "upper_mark_eV": -0.8}}, "states_at_the_fermi_level_per_eV_per_atom": 0.47, "mean_states_per_eV_per_atom_in_ranges_from_the_fermi_level": {"−1.5 to 0 eV": 1.15, "−0.3 to 0 eV": 0.6, "0 to 0.3 eV": 0.43, "0 to 1.5 eV": 0.66}, "shares_at_the_fermi_level_percent": {"Fe 3d": 35, "Ru 4d": 22, "Ni 3d": 17, "Ta 5d": 15, "the rest": 12}, "states_at_the_fermi_level_per_eV_per_atom_of_its_element": {"Ta 5d": 0.28, "Fe 3d": 0.65, "Ni 3d": 0.32, "Ru 4d": 0.41}}, "ground_state": {"method": "r²SCAN", "program": "our DFT code", "energy_above_hull_meV_per_atom": 81, "magnetic_order": "ferromagnetic"}, "notes_on_the_results": {"notes": ["Within 1.5 eV of the Fermi level the density of states, per eV and atom and averaged over about 0.1 eV, is highest (1.82) at the lower end of that range. Within 1.5 eV of the Fermi level it is lowest (0.37) at +0.50 eV."]}, "run_times": {"this_property": ["Our DFT code, r²SCAN single point with density of states (4 atoms, 810 k-points, 5,202-point k-mesh for the density of states, spin-polarised): 22 s on 16 vCPUs (AMD EPYC)."]}}